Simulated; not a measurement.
{"formula": "TiCo4Ga5", "space_group": "P4/mmm", "property": "Bader charges", "method": {"name": "r²SCAN, with Bader's analysis of the density", "program": "our DFT code", "known_error": "In our tests on over 100 crystals, our DFT code's and VASP's mean charges of an element differed by 0.01 e in the median, and by about 0.3 e at most, in perchlorates, where our DFT code's match a calculation with all the electrons."}, "notes": ["Sites are numbered by element in the order of the structure's list, and are given only where an element's atoms differ by 0.05 e or more.", "A Bader charge is not an oxidation state: in a salt it's usually smaller, and in an alloy it also counts how the atoms share the space.", "Our own script averages the atoms' charges, and gives any maximum of the density on a bond between two like atoms of a non-metal or metalloid to those atoms.", "Electrons between the atoms, as in an electride, count as an atom's unless the density has a maximum there.", "The remaining notes are on the crystal's structure and ground state.", "r²SCAN puts the magnetic metals Cr, Fe and Co too low in energy beside many of their compounds, so one that has been made can seem unstable, most of all where that element is among its competing phases.", "r²SCAN can give a metal moments that are too large, or that the real one lacks, and can choose the wrong order."], "caution": "The crystal's structure or ground state is in some doubt; see the notes after the results.", "values": {"mean_charges_e": {"Ti": 0.95, "Co": -0.34, "Ga": 0.08}, "charges_of_unlike_sites_e": {"Ga1": 0.33, "Ga2": -0.3, "Ga3": 0.33}, "mean_basin_volumes_Å3": {"Ti": 11.9, "Co": 12.0, "Ga": 12.8}}, "structure": {"cell": {"a": 2.849, "c": 15.3}, "sites": [["Ti", "1a", 0, 0, 0], ["Co", "2g", 0, 0, 0.2188], ["Co", "2g", 0, 0, 0.4065], ["Ga", "1d", 0.5, 0.5, 0.5], ["Ga", "2h", 0.5, 0.5, 0.1243], ["Ga", "2h", 0.5, 0.5, 0.3122]], "relaxed_in": "r²SCAN", "starting_structure": "a calculated one from the Alexandria database"}, "ground_state": {"method": "r²SCAN", "program": "our DFT code", "energy_above_hull_meV_per_atom": 80, "magnetic_order": "antiferromagnetic"}, "notes_on_the_results": {"notes": ["The remaining notes are on the crystal's structure and ground state.", "In its magnetic order, a distortion strains the crystal by up to 1.2%, which is averaged out in the structure that is given."]}, "run_times": {"this_property": ["Our DFT code, r²SCAN single point with Bader charges (20 atoms, 392 k-points, spin-polarised): 2.2 min on 16 vCPUs (AMD EPYC)."]}}